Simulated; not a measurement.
{"film": "amorphous In–Ga–Zn oxide (In:Ga:Zn = 5:1:6)", "defect": "an oxygen vacancy", "method": "Plane-wave PAW DFT in VASP 6.6.1, with the potentials In_d, Ga_d_GW, Zn, O and H, at 450 eV, in a periodic amorphous cell of about 72 metal atoms, made self-consistent at the one k-point (¼, ¼, ¼). Each run begins with a rough one in PBEsol, which in a charged cell gives a BRMIX warning, as it starts from neutral atoms. Every run is a single point at a structure that r²SCAN relaxed in our DFT code, in a cell that a learned potential had quenched. A defect's structure is a minimum from a search about one site. It needn't be the lowest there, nor its charge the stable one. The cell has one defect for about 100 O, and a uniform background cancels any charge. Its O are matched to the perfect film's by the least movement, which also names any vacant site, and a distance from the defect is from the nearest of that site and its H. r²SCAN and LAK are meta-GGAs, and HSE06 is a screened hybrid. A shift is a core electron's binding energy, as XPS sees it, less its element's mean in the perfect cell. An initial-state shift has no hole, and is that of the depth of r²SCAN's 1s level, for the metals too. A shift with the hole comes from the cost in total energy of taking an electron from one atom's O 1s, In 3d, Ga 2p or Zn 2p shell and out of the cell, while the valence electrons relax, without spin, and the atoms and the other core electrons are held. That cost less the 1s level's depth is set against its mean over eight O, or two atoms of that metal, drawn at random from the perfect cell, and the difference is added to the initial-state shift. A defect's cell is aligned with the perfect one on the levels of the half of the atoms that lie furthest from the defect. The atoms described are any hydroxyl's O, the nearest metal to any H on metal and, where electrons are trapped, the nearby metal or pair of metals whose spheres gain most s electrons in r²SCAN. Beside an H, those must also match the metals that hold the electrons in our DFT code. If that leaves no O or no metal, the most changed one is added, which is that within 4 Å whose 1s level the defect moves most, up or down. In, Ga and Zn count as bonded to O within 2.65, 2.35 and 2.5 Å, and to H within 2.45, 2.2 and 2.25, and H to O within 1.3.", "film's_making": "The film is modelled by 7 cubic, periodic and stoichiometric cells of 162 atoms, with no surface and no hydrogen of their own. A learned potential cooled each from a melt, at 10 K/ps from 1,900 to 700 K, at no pressure. 1 more of this film's cells was dropped for beginning to crystallise. r²SCAN relaxed the cells to zero pressure, though a cube keeps a shear stress of about 1 GPa, and aged them: it put a vacancy (neutral, and +2) or a proton at each O, or a hydride beside each metal atom, relaxed, undid that and relaxed again, and kept any form that was over 0.04 eV lower with no O–O or metal–metal bond. A wider search can still find lower ones. A sputtered or ALD film isn't made so, and its structure may differ.", "known_errors": "An initial-state shift can have the wrong sign beside a defect: in our first 450 or so defects, r²SCAN's hole added 0.4 to 1.0 eV at a hydroxyl, and took 0.3 to 1.0 eV from a metal with trapped electrons, 0.2 ± 0.1 from a hydride's metal and 0.1 ± 0.2 from an O beside a vacancy. Beside a charged defect that was alone, with no free carriers, the shifts would be roughly 0.2 eV higher for each positive charge and lower for each negative one, which can be 100% of them, and that isn't added. The few drawn atoms leave the zero of the shifts with a hole unsure by about 0.04 eV, or 8% of a shift of 0.5 eV. In five defects' cells, a cutoff of 600 eV or four k-points moved r²SCAN's shifts by at most 0.01 eV, or 2% of their mean size. Between gases, such shifts were within about 5% of those of PySCF with all electrons, though each metal had only two or three gases. No larger cell was tried, and no second code has repeated a film.", "lab_check": "Against hydroxyls' measured O 1s shifts in eight crystalline hydroxides and oxyhydroxides, r²SCAN's were 14% (0.16 eV) off on average, mostly too small, which passes our bar of 25%. LAK's and HSE06's were 12% off. In amorphous InGaZnO₄, ZnGa₂O₄ and ZnAl₂O₄, seven separations of O 1s from a metal's line, less the same in that metal's own oxide, were 92% (0.23 eV) off in r²SCAN, which misses that bar, though the sources themselves scatter by 0.1 to 0.3 eV. The shifts of metal–metal bonds in GaSe and InSe had the right sign and were 33% too small, but are too few for a test. No shift at a vacancy or a hydride was checked.", "series": "XPS shifts: oxygen vacancies in amorphous In–Ga–Zn oxide (In:Ga:Zn = 5:1:6)", "cell": {"name": "cell 1, site 149", "atoms_with_no_defect": "In30 Ga6 Zn36 O90", "side_Å": 12.66, "film's_density_g/cm³": 6.14}, "charge": "0", "metals_about_the_vacant_site_in_the_perfect_film": "In2Zn2", "atoms_within_4_Å_of_the_defect_or_described_below,_by_their_numbers_in_this_cell,_xyz_in_Å": "the vacant site: 0.00 0.00 0.00; Zn 40: 0.57 -2.02 0.09; In 25: -1.88 -0.69 -1.07; O 82: 2.04 -0.90 -0.59; Zn 61: -0.53 -0.03 2.28; O 143: -2.14 -0.25 0.99; In 26: 1.96 1.17 -0.90; O 129: -1.25 -2.62 -0.12; O 90: 0.91 0.87 -2.63; Zn 58: -2.04 2.01 0.62; O 115: -2.25 1.46 -1.33; O 88: 2.07 2.06 1.01; O 121: -0.91 1.87 2.31; O 133: 1.31 0.03 3.14; Zn 39: -0.84 1.79 -2.79; O 113: 1.47 -2.70 1.65; Zn 63: 1.81 -1.87 -2.34; O 92: -0.88 -1.79 3.06; Zn 42: 2.89 0.82 2.35; Zn 51: 3.16 -1.98 0.82; O 94: 1.19 -3.46 -1.28; In 13: -2.30 -2.76 1.70", "about_this_form": ["In r²SCAN this form's highest filled level lies over the conduction edge or within 0.3 eV of it, so in a larger cell the band may take its electrons."], "atoms": [{"line": "O 1s of atom 82", "is": "the most changed O within 4 Å", "neighbours_(and_how_many_O_each_metal_has)": "Zn at 1.96 Å (4 O), Zn at 2.02 Å (4 O), In at 2.09 Å (4 O), Zn at 2.10 Å (4 O)", "from_the_defect_Å": 2.3, "in_the_perfect_film": "Zn at 1.97 Å (4 O), Zn at 2.02 Å (4 O), In at 2.11 Å (5 O), Zn at 2.12 Å (5 O)", "moved_from_there_Å": 0.45, "initial-state_shift_in_r²SCAN_eV": 0.48, "of_which_the_change_from_the_perfect_film_eV": 0.75, "shift_with_the_hole_eV": {"r²SCAN": 0.15, "LAK": 0.07, "HSE06": 0.07}}, {"line": "In 3d of atom 25", "is": "a metal with a share of the trapped electrons", "neighbours": "O at 2.09, 2.12, 2.19 and 2.25 Å; nearest metal Zn at 3.02 Å", "from_the_defect_Å": 2.27, "in_the_perfect_film": "O at 2.07, 2.08, 2.17, 2.17 and 2.23 Å; nearest metal Zn at 3.01 Å", "moved_from_there_Å": 0.16, "s_electrons_gained_in_r²SCAN": 0.1, "initial-state_shift_in_r²SCAN_eV": 0.53, "of_which_the_change_from_the_perfect_film_eV": 0.36, "shift_with_the_hole_eV": {"r²SCAN": -0.68, "LAK": -0.74, "HSE06": -0.91}}], "other_atoms_within_4_Å": {"columns": "the atom (and its neighbours), its distance from the defect in Å, its initial-state shift in r²SCAN, and the change in that from the perfect film, in eV", "rows": ["Zn 40 (4 O, was 5 O) 2.10 0.63 0.83", "Zn 61 (4 O, was 5 O) 2.34 0.42 0.71", "O 143 (In3Zn2, was In3Zn) 2.37 0.04 0.52", "In 26 (4 O, was 5 O) 2.45 0.44 0.62", "O 129 (In3Zn) 2.91 0.58 0.57", "O 90 (In2Zn) 2.91 0.24 0.45", "Zn 58 (5 O, was 4 O) 2.92 -0.09 -0.08", "O 115 (InZn3) 2.99 0.40 -0.01", "O 88 (In2Zn2) 3.09 0.32 0.25", "O 121 (InZn3) 3.11 0.40 0.08", "O 133 (Zn4) 3.41 0.13 0.26", "Zn 39 (5 O) 3.42 -0.07 0.04", "O 113 (Zn4) 3.49 0.05 0.15", "Zn 63 (4 O) 3.50 0.19 0.27", "O 92 (In2Zn2) 3.66 0.01 0.14", "Zn 42 (4 O) 3.81 -0.02 0.17", "Zn 51 (4 O) 3.82 0.24 0.20", "O 94 (In2Zn2) 3.88 -0.12 0.13", "In 13 (6 O) 3.98 0.04 0.27"]}, "initial-state_shifts_in_r²SCAN_of_the_cell's_89_O": {"mean_change_from_the_perfect_film_of_the_11_within_4_Å_eV": 0.3, "greatest_eV": {"here": 1.12, "at_the_same_sites_in_the_perfect_film": 1.07}, "number_over_+0.8_eV": {"here": 1, "at_the_same_sites_in_the_perfect_film": 1}}, "mean_seconds_for_one_hole_on_16_vCPUs,_with_the_last_two_starting_from_r²SCAN's_orbitals": {"the start in PBEsol": 206, "r²SCAN": 386, "LAK": 496, "HSE06": 2330}, "run_times": ["r²SCAN ground state, with core levels and field gradients, in VASP, 2 runs (161 to 162 atoms): 729 to 756 s each on 16 vCPUs (AMD EPYC).", "single points with a core hole in r²SCAN, then LAK, then HSE06, in VASP, 2 runs (161 atoms): 3,098 to 3,740 s each on 16 vCPUs (AMD EPYC, Intel Xeon).", "LAK ground state, with core levels and field gradients, in VASP (161 atoms): 892 s on 16 vCPUs (AMD EPYC).", "HSE06 ground state, with core levels and field gradients, in VASP (161 atoms): 1,771 s on 16 vCPUs (AMD EPYC)."]}